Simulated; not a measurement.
{"material": "amorphous HfO₂", "defect": "Cd in place of Hf", "method": "These results are calculated by density functional theory, in the hybrid HSE06 unless a key names another functional. The film is modelled by 6 periodic cells, with no surface, which were chosen from 12 for a low energy and a wide gap. First the learned potential PET-MAD-S 1.6 quenched them from the melt at about 70 K/ps, with springs to keep hot anions from pairing. r²SCAN then aged each by keeping whichever of over 100 local disturbances lowered it, and r²SCAN+rVV10 relaxed it to zero stress. Plain r²SCAN then relaxed its atoms once more. Each site is a random Hf atom of a cell. The film only relaxes about the defect, and isn't melted or annealed with it, so an impurity that was there during growth may be bonded otherwise. Our plane-wave PAW DFT code relaxed each charge at fixed volume and spin, first in r²SCAN (500 eV) from distorted starts and from the neighbouring charges' structures, and then in HSE06 (450 eV) from the best of those, at Γ. Spin–orbit coupling and zero-point motion are left out. Charged cells have Kumagai and Oba's correction, and vertical levels that of Gake et al., both in our own code, with the film's dielectric constants from perturbation theory in r²SCAN, at Γ in one to three of its cells.", "known_error": "In our tests, mostly on vacancies, H and main-group guests in oxides and nitrides, a site's thermodynamic level in HSE06 moved by 0.05 eV in VASP at the same structures (root mean square), by 0.2 in a cell four times as large, and by 0.2 with 60% more starts, which moved a mean of six sites by 0.1. Most hardly moved, and a few by 1 eV or more. Those starts moved HSE06's vertical levels by 0.4 eV, and formation energies in both HSE06 and r²SCAN by 0.2, apart from two sites in Si₃N₄. Where we compared them, HSE06's gaps of such cells lay from about 1.5 eV under measured ones (SiO₂ and AlN) to about 1 over (Nb₂O₅), so whether a level near an edge is in a real film's gap isn't settled.", "check_against_measurements": "In HSE06, eleven vertical levels in amorphous oxides were 0.9 eV from measured absorption, photoemission and detrapping energies (root mean square), which misses our bar of 0.6, though an absorption also has the attraction that these leave out. The error in a change was 1.2 eV, against 2.1 for predicting none. HSE06's thermodynamic levels in two silicate glasses failed against redox potentials in melts: under 80% of pairs were in order, and changes were worse than predicting none. A melt compensates each charge and these cells don't, and the errors follow the defect's charge, by about 1 eV for each unit.", "definitions": "A level is the Fermi level at which two relaxed charges are equal in energy, whatever barrier lies between them. A vertical level keeps the atoms of its first charge, and has no attraction between electron and hole. Each method's edges are its own highest filled and lowest empty levels of the same cell with nothing added. They can be tail states, and they and the film's own traps can lie on the miscoordinated atoms that a fast quench leaves. U is the level at which a charge gains an electron less that at which it loses one. It is given only at sites where every carrier is on or beside the defect, and the spin on the Cd changes in both steps with no bond between anions made or broken, so its mean needn't be the difference of the mean levels. A carrier counts as spread if under about half of it lies in a sphere of 15 atoms' volume. So small a cell can't hold a shallow, hydrogen-like state. A state with no unpaired electron is spin-restricted. Each method has its own state of each charge, which is the lowest that it found, except that one with a spread carrier has to be 0.7 eV lower to count, and one with a carrier trapped elsewhere 0.5 eV. Charges that weren't tried can be lower, as the film itself can trap further carriers. A bond is any contact within 0.45 Å of the covalent radii's sum that no third atom bridges at over 80°. Formation energies have the Fermi level at the method's own valence edge, and exchange atoms with hcp Cd and hcp Hf. They leave out what the glass itself gained, where undoing the defect shows a gain. If the Cd held all the change, its formal valence would be the charge plus 4.", "charges_tried": ["0", "−1", "−2"], "sites": 6, "levels": [{"charges": "0/−1", "above_valence_edge_in_hse06_ev": {"mean": 1.93, "standard_deviation": 0.45, "sites": 6}, "below_conduction_edge_in_hse06_ev": {"mean": 3.68, "standard_deviation": 0.43, "sites": 6}, "above_valence_edge_by_site_in_hse06_ev": [2.68, 1.64, 1.72, 1.41, 1.98, 2.15], "above_valence_edge_in_r2scan_ev": {"mean": 0.89, "standard_deviation": 0.27, "sites": 6}, "notes_on_hse06": ["At all 6 sites the spin changes on the atoms beside the Cd, and hardly on the Cd itself."]}, {"charges": "−1/−2", "above_valence_edge_in_hse06_ev": {"mean": 1.26, "standard_deviation": 0.25, "sites": 6}, "below_conduction_edge_in_hse06_ev": {"mean": 4.36, "standard_deviation": 0.24, "sites": 6}, "above_valence_edge_by_site_in_hse06_ev": [1.04, 1.0, 1.53, 1.6, 1.15, 1.23], "above_valence_edge_in_r2scan_ev": {"mean": 0.62, "standard_deviation": 0.22, "sites": 6}, "notes_on_hse06": ["At all 6 sites the spin changes on the atoms beside the Cd, and hardly on the Cd itself."]}, {"charges": "0/−2", "above_valence_edge_in_hse06_ev": {"mean": 1.59, "standard_deviation": 0.18, "sites": 6}, "below_conduction_edge_in_hse06_ev": {"mean": 4.02, "standard_deviation": 0.15, "sites": 6}, "above_valence_edge_by_site_in_hse06_ev": [1.86, 1.32, 1.62, 1.51, 1.56, 1.69], "above_valence_edge_in_r2scan_ev": {"mean": 0.75, "standard_deviation": 0.18, "sites": 6}}], "vertical_levels": [{"from_charge": "0", "to_charge": "−1", "above_valence_edge_in_hse06_ev": {"mean": 5.48, "sites": 1}, "below_conduction_edge_in_hse06_ev": {"mean": 0.07, "sites": 1}, "above_valence_edge_by_site_in_hse06_ev": [null, null, null, 5.48, null, null], "notes_on_hse06": ["At 5 of the 6 sites there is no value, as a carrier lay away from the defect, the orbital nearest the gap wasn't the defect's, the changed state wasn't found on it, or a calculation failed. The mean leaves such sites out."]}, {"from_charge": "−1", "to_charge": "−2", "above_valence_edge_in_hse06_ev": {"mean": 2.93, "standard_deviation": 0.32, "sites": 6}, "below_conduction_edge_in_hse06_ev": {"mean": 2.68, "standard_deviation": 0.33, "sites": 6}, "above_valence_edge_by_site_in_hse06_ev": [2.37, 2.89, 3.19, 3.05, 2.86, 3.24]}, {"from_charge": "−2", "to_charge": "−1", "above_valence_edge_in_hse06_ev": {"mean": 0.23, "standard_deviation": 0.09, "sites": 3}, "below_conduction_edge_in_hse06_ev": {"mean": 5.41, "standard_deviation": 0.2, "sites": 3}, "above_valence_edge_by_site_in_hse06_ev": [null, null, 0.15, 0.33, null, 0.22], "notes_on_hse06": ["At 3 of the 6 sites there is no value, as a carrier lay away from the defect, the orbital nearest the gap wasn't the defect's, the changed state wasn't found on it, or a calculation failed. The mean leaves such sites out."]}], "states_in_hse06": [{"charge": "0", "sites_by_where_its_carriers_lie": {"on or beside the defect": 6}, "sites_where_it_is_the_lowest_of_the_charges_tried_somewhere_in_the_gap": 6, "sites_by_unpaired_electrons": {"0": 6}, "sites_with_a_new_bond_between_anions": {"O–O": 6}, "bonds_of_the_added_Cd": {"O": {"mean_number": 5.2, "mean_length_angstrom": 2.26}}, "formation_energy_in_r2scan_ev": {"mean": 9.7, "standard_deviation": 0.38, "sites": 6}}, {"charge": "−1", "sites_by_where_its_carriers_lie": {"on or beside the defect": 6}, "sites_where_it_is_the_lowest_of_the_charges_tried_somewhere_in_the_gap": 1, "sites_by_unpaired_electrons": {"1": 6}, "sites_by_element_with_most_spin": {"O": 6}, "spin_on_the_added_Cd_where_the_state_has_unpaired_electrons": {"mean": 0.0, "standard_deviation": 0.0, "sites": 6}, "bonds_of_the_added_Cd": {"O": {"mean_number": 5.0, "mean_length_angstrom": 2.25}}, "formation_energy_in_r2scan_ev": {"mean": 10.59, "standard_deviation": 0.32, "sites": 6}}, {"charge": "−2", "sites_where_it_is_the_lowest_of_the_charges_tried_somewhere_in_the_gap": 6, "sites_by_unpaired_electrons": {"0": 6}, "bonds_of_the_added_Cd": {"O": {"mean_number": 5.0, "mean_length_angstrom": 2.26}}, "formation_energy_in_r2scan_ev": {"mean": 11.21, "standard_deviation": 0.16, "sites": 6}}], "film": {"cells": 6, "atoms_in_a_cell": {"Hf": 36, "O": 72}, "atoms_of_all_its_cells_by_number_of_bonds_in_r2scan": {"Hf": {"5": 4, "6": 77, "7": 113, "8": 20, "9": 2}, "O": {"2": 9, "3": 265, "4": 152, "5": 6}}, "density_in_r2scan_rvv10_g_per_cm3": 9.64, "static_dielectric_constant_in_r2scan": 19.14, "electronic_dielectric_constant_in_r2scan": 4.52, "gap_in_hse06_ev": 5.62, "gap_in_r2scan_ev": 4.49, "cells_found_to_trap_one_hole_stably_with_nothing_added_in_hse06": "6 of 6", "level_of_that_hole_above_valence_edge_in_hse06_ev": {"mean": 1.0, "standard_deviation": 0.14, "sites": 6}, "cells_found_to_trap_one_electron_stably_with_nothing_added_in_hse06": "5 of 5", "level_of_that_electron_above_valence_edge_in_hse06_ev": {"mean": 5.04, "standard_deviation": 0.13, "sites": 5}}, "run_times": ["a batch of r²SCAN relaxations in our DFT code, 85 runs (108 atoms): 16 to 840 s each on 16 vCPUs (AMD EPYC, Intel Xeon).", "a batch of HSE06 relaxations in our DFT code, 42 runs (108 atoms): 60 to 1,716 s each on 16 vCPUs (AMD EPYC).", "a batch of HSE06 single points in our DFT code, 6 runs (108 atoms): 58 to 330 s each on 16 vCPUs (AMD EPYC)."]}